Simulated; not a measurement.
{"formula": "PuBr2Cl2", "space_group": "Cmmm", "property": "magnetic ground state among collinear orders", "method": {"name": "r²SCAN+rVV10", "program": "dft", "known_error": "On compounds of Ce, Yb and the actinides in our tests, it told rightly whether a magnet has a net moment or is an antiferromagnet in 29 of 41, and gave moments to 30 of 43 that have no magnetic order."}, "notes": ["The moments are spins alone, and a site's is that within a sphere whose radius is about 0.4 of its atom's shortest bond.", "The values with spin–orbit coupling rest on a further run, with no atom moved and the spins started along c. All the others leave it out. A small change in an actinide's spin doesn't show that the coupling matters little.", "A partly filled 5f shell has several states in r²SCAN, and a calculation can end in one that is up to 0.1 eV per atom above the lowest, with another gap and another ranking of the magnetic orders.", "The moments on plutonium are the spins alone, without the orbital moment, which opposes the spin and is usually as large or larger. The real moments on plutonium, and their order, may be quite different, or they may vanish.", "r²SCAN puts the filled 5f levels of plutonium too high and the empty ones too low, so the real gap may be much wider than r²SCAN's, as it was by 1.5 to 2 eV in our tests of three dioxides.", "With spin–orbit coupling a gap in r²SCAN+rVV10 is usually too narrow, so it needn't be nearer the real one than the gap without."], "caution": "Some of these results are doubtful; see the notes after them.", "values": {"magnetic_order": "ferromagnetic", "kind_of_order_is_decided_in_this_method": false, "net_moment_μB_per_formula_unit": 4.0, "magnetisation_T": 0.3, "site_moments_μB": {"Pu": 3.91, "Br": -0.05, "Cl": -0.08}, "with_spin_orbit": {"sizes_of_spin_moments_μB": {"Pu": 3.7}, "net_spin_moment_μB_per_formula_unit": 3.85}, "without_it_on_the_same_k_points": {"sizes_of_spin_moments_μB": {"Pu": 3.91}, "net_spin_moment_μB_per_formula_unit": 4.0}, "list_of_orders": [{"order": "parallel spins", "energy_meV_per_magnetic_atom": 0}, {"order": "spins opposed in none of the Pu–Pu pairs at 4.31 Å and half at 6.03 Å", "energy_meV_per_magnetic_atom": 0.4}, {"order": "spins opposed in none of the Pu–Pu pairs at 4.31 Å and all at 6.03 Å", "energy_meV_per_magnetic_atom": 0.4}, {"order": "spins opposed in half of the Pu–Pu pairs at 4.31 Å and none at 6.03 Å", "energy_meV_per_magnetic_atom": 1.5}, {"order": "spins opposed in all of the Pu–Pu pairs at 4.31 Å and none at 6.03 Å", "energy_meV_per_magnetic_atom": 2.8}]}, "structure": {"cell": {"a": 8.383, "b": 8.68, "c": 4.31}, "sites": [["Pu", "2a", 0, 0, 0], ["Br", "4h", 0.2192, 0, 0.5], ["Cl", "4i", 0, 0.2877, 0]], "relaxed_in": "r²SCAN+rVV10", "starting_structure": "a calculated one from the Open Quantum Materials Database"}, "ground_state": {"method": "r²SCAN+rVV10", "program": "dft", "energy_above_hull_meV_per_atom": 64}, "notes_on_the_results": {"notes": ["By their coarse meshes of k-points, the list's energies can be several meV off.", "The crystal's relaxation began in space group Immm with 10 atoms in the primitive cell, and ended within 0.03 Å of the higher symmetry of space group Cmmm.", "The magnetic order is undecided, since the lowest states are too close to rank with confidence. One of them has opposed spins and no net moment, and the values are for another.", "This is the lowest state found from 13 collinear starts. The list's distances and energies, per Pu, are from rougher runs with fewer k-points, on the structure relaxed from parallel spins. With the two compared states relaxed and with the full k-points, the best other state lies 0.4 meV per Pu higher. The gap depends on the order: in r²SCAN+rVV10 and on the same k-points, another state, with opposed spins and no net moment, has a gap that is 0.09 eV wider. In the rougher runs, an opposed order at +3.1 meV per Pu has a gap in r²SCAN+rVV10 that is 0.29 eV wider than parallel spins'. The list leaves out further states, from +1.7 up."]}}